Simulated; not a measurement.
{"formula": "HfCuAl2", "space_group": "Cmcm", "property": "plasma frequency and Fermi velocity", "method": {"name": "r²SCAN", "program": "The DFT code and BoltzTraP2 26.3.1", "known_error": "In our tests on 28 metals, its plasma frequencies missed the measured ones by 13% in the median and were mostly too high, most of all in the magnets Fe and FeSn, at 1.7 and 2.6 times the measured."}, "notes": ["BoltzTraP2 interpolated the bands from 701 irreducible k-points. The sums over the Fermi surface are at 300 K, without spin–orbit coupling. The plasma frequency is Drude's, unscreened. All electrons are taken to have one mean free path λ, which isn't calculated. Correlations that make electrons heavier are left out."], "values": {"plasma_frequency_eV": 3.44, "rms_fermi_velocity_1e5_m_per_s": 3.39, "resistivity_times_mean_free_path_1e-16_ohm_m2": 15.8, "lowest_plasma_frequency_eV": 3.16, "highest_plasma_frequency_eV": 3.6, "resistivity_times_mean_free_path_along_best_axis_1e-16_ohm_m2": 13.3, "resistivity_times_mean_free_path_along_worst_axis_1e-16_ohm_m2": 19.0}, "structure": {"cell": {"a": 3.957, "b": 9.702, "c": 6.615}, "sites": [["Hf", "4c", 0, 0.0689, 0.25], ["Cu", "4c", 0, 0.779, 0.25], ["Al", "8f", 0, 0.3685, 0.0557]], "relaxed_in": "r²SCAN", "starting_structure": "a calculated one from the Alexandria database"}, "ground_state": {"method": "r²SCAN", "program": "dft", "energy_above_hull_meV_per_atom": 71, "magnetic_order": "none"}, "notes_on_the_results": {"notes": ["The plasma frequency is 3.60 eV along a, 3.56 along b and 3.16 along c, with a root mean square of 3.44. On their own k-mesh, these sums have 0.63 states per eV and atom at the Fermi level.", "The resistivity times λ is 13.3 × 10⁻¹⁶ Ω m² along a, 16.0 along b and 19.0 along c, with a harmonic mean of 15.8."]}, "run_times": {"this_property": ["r²SCAN single point with band energies (8 atoms, 320 k-points, bands at 108 k-points): 17 s on 4 vCPUs (Intel Xeon).", "r²SCAN single point with band energies, 4 runs (8 atoms, 320 k-points): from 9 s (bands at 320 k-points) to 26 s (bands at 701 k-points) on 16 vCPUs (Intel Xeon), summing to 67 s.", "BoltzTraP2, band interpolation and Boltzmann transport, 3 runs (8 atoms, 5 bands): from 5 s (108 irreducible k-points) to 6 s (701 irreducible k-points) on 4 vCPUs (Intel Xeon), summing to 17 s.", "Together these used 20 vCPU-minutes."]}}